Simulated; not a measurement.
{"formula": "Y2IrPdC", "space_group": "P4/mmm", "property": "electric field gradients and quadrupole couplings", "method": {"name": "r²SCAN", "program": "our DFT code", "known_error": "These runs use's own PAW data, which differ from the ground state's."}, "notes": ["The gradients are for atoms at rest. Vzz is the tensor's principal value of largest size. A coupling is the size of eQVzz/h, for the isotope's tabulated quadrupole moment Q (Stone, IAEA, INDC(NDS)-0833, 2021).", "Spin–orbit coupling is left out, which can move the gradients at and beside Ir. In our tests it moved some heavy elements' by next to nothing, and Bi's in Bi₂Se₃ by over half."], "caution": "Some of these results are doubtful; see the notes after them.", "values": {"sites": {"Y": {"Vzz_1e21_V_per_m2": -13.7, "asymmetry": 0.52}, "Ir": {"Vzz_1e21_V_per_m2": -75.7, "asymmetry": 0.0, "Vzz_axis": "along c (towards a neighbouring C)", "isotope": "191Ir", "quadrupole_coupling_size_MHz": 1494, "highest_NQR_line_MHz": 747}, "Pd": {"Vzz_1e21_V_per_m2": 2.76, "asymmetry": 0.0, "isotope": "105Pd", "quadrupole_coupling_size_MHz": 44.1, "highest_NQR_line_MHz": 13.2}, "C": {"Vzz_1e21_V_per_m2": -3.47, "asymmetry": 0.0}}}, "structure": {"cell": {"a": 4.978, "c": 3.809}, "sites": [["Y", "2e", 0, 0.5, 0.5], ["Ir", "1a", 0, 0, 0], ["Pd", "1c", 0.5, 0.5, 0], ["C", "1b", 0, 0, 0.5]], "relaxed_in": "r²SCAN", "starting_structure": "a calculated one from the Alexandria database"}, "ground_state": {"method": "r²SCAN", "program": "our DFT code", "energy_above_hull_meV_per_atom": 13, "magnetic_order": "none"}, "notes_on_the_results": {"notes": ["By Löwdin's projections in our DFT code, Ir's d orbitals hold 7.76 electrons, and dxy + dx²−y² − (dxz + dyz)/2 − dz² is +0.62, with z along the axis of Vzz. These counts move charge from anions to cations, so they compare only between sites with like neighbours, and to about 0.03 electron. A positive imbalance makes Vzz more positive, but uneven p orbitals, which aren't counted, often outweigh it.", "The gradient at Pd is what is left of large parts that cancel. In our repeats of gradients over 0.3 × 10²¹ V/m² that passed our other checks, our DFT code's and VASP's sizes differed by over a quarter at 3 of 36 sites of Pd.", "The gradient at Ir is less sure than the known error says.", "At Y, Pd and C, a coarser mesh of k-points may change the gradient by up to a quarter, or by 0.04 × 10²¹ V/m² where it is small."]}, "run_times": {"this_property": ["Our DFT code, r²SCAN single point with electric field gradients (5 atoms, 4,032 k-points): 33 s on 4 vCPUs (Intel Xeon).", "Our DFT code, r²SCAN single point with electric field gradients on a coarser k-mesh as a check (5 atoms, 1,944 k-points): 27 s on 4 vCPUs (Intel Xeon).", "Our DFT code, r²SCAN single point (5 atoms, 882 k-points): 11 s on 4 vCPUs (AMD EPYC).", "Together these used 4.7 vCPU-minutes."]}}